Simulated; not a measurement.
{"material": "amorphous B₄₉C₂₄H₁₇N₁₀ at 2.634 g/cm³", "family": "covalent amorphous films", "design": {"base": "B", "second": "H", "second_percent": 17, "third": "C", "third_percent": 24, "fourth": "N", "fourth_percent": 10, "packing": 98}, "nominal_atomic_percent": {"B": 49.0, "C": 24.0, "H": 17.0, "N": 10.0}, "method": "One cell of this glass, which learned potentials quenched from the melt and DFT then relaxed. One cell's values scatter about the glass's. Springs hindered gas molecules from forming while it was hot, and where there is Si they also hinder any O from bonding to C or H. The density is an input. So fast a quench leaves far more dangling bonds than a real film has, and the composition may really crystallise or unmix. VASP then calculated the cells in r²SCAN+rVV10 at one k-point, without spin. A cell counts as relaxed if no force is over 0.15 eV/Å. A learned potential proposes how the ions follow a strain or a field, and directions in which it slides are pinned. That can leave one cell's modulus a fifth too high. The moduli are Voigt's averages, an upper bound. Neighbours are counted within 0.4 Å of the sum of their covalent radii but not across four-membered rings, and their means are over the atoms other than hydrogen. The mean bond length averages each kind of bond's median, and leaves out bonds to hydrogen. The formation energy is from the elements' crystals and molecules, whose runs had their own cutoff and k-meshes, with no correction. The electrons' responses are plain r²SCAN's. The spectrum is of independent electrons on a finer mesh, with the empty bands raised by HSE06's shift. The index is at 633 nm, from ε∞ in a finite field, with that spectrum's dispersion. A defect's absorption can pull a cell's index below √ε∞.", "check_against_measurements": {"summary": "Against measurements on deposited films, at their measured densities, this method's mean error, and its root-mean-square error in a change, were: Young's modulus 15% high and 31% (9 cases, and 4 with no value); index 31% high and 76% (10 cases, and 7 with no value); dielectric constant κ 4% low and 23% (13 cases, and 1 with no value). Over amorphous materials of all sorts, they were 1% high and 2% for 50 bond lengths, and 1% high and 13% for 53 coordination numbers. The index did no better than predicting no change. No formation energy or thermal conductivity was compared.", "properties": {"Young's modulus": {"bar": "missed, with an error in a change of 31%, against a bar of 22% and 143% for predicting no change", "least_change_taken_as_resolved": "37%"}, "dielectric constant κ": {"bar": "missed, with an error in a change of 23%, against a bar of 15% and 40% for predicting no change", "least_change_taken_as_resolved": "27%"}, "mean bond length": {"bar": "missed, with an error in a change of 2.7% among films, against a bar of 2% and 22% for predicting no change", "least_change_taken_as_resolved": "4%"}, "mean coordination number": {"bar": "missed, with an error in a change of 13% (15% among films), against a bar of 10% and 69% for predicting no change", "least_change_taken_as_resolved": "17%"}}, "failed": {"refractive index": "an error in a change of 76%, against a bar of 3.5% and 18% for predicting no change"}}, "atoms_in_the_cell": {"B": 56, "C": 28, "H": 20, "N": 12}, "density_g_per_cm3": 2.634, "youngs_modulus_gpa": 426.024, "mean_coordination": 4.51, "mean_bond_length_angstrom": 1.64, "formation_energy_ev_per_atom": 0.109, "pressure_gpa": 17.097, "bulk_modulus_gpa": 259.863, "shear_modulus_gpa": 173.638, "hse06_gap_between_levels_at_gamma_ev": 1.198, "failures": ["It gave no response to a field. Its ε∞ was very uneven or far too large, as a level in the gap can make it, and is left out."], "structure_from_the_learned_potential": {"cubic_cell_side_angstrom": 8.931, "positions_angstrom": {"B": [[3.692, 7.826, 2.253], [8.057, 2.579, 3.744], [4.1, 0.722, 7.9], [5.516, 5.209, 1.109], [2.484, 0.152, 6.829], [6.708, 3.447, 3.099], [0.252, 5.257, 0.248], [4.895, 3.163, 3.276], [2.191, 1.141, 4.071], [7.649, 4.058, 4.408], [7.613, 2.58, 1.835], [3.036, 2.686, 6.875], [1.49, 4.481, 2.882], [2.507, 2.115, 2.364], [5.666, 8.649, 7.395], [4.858, 6.76, 1.21], [0.168, 7.096, 8.542], [4.595, 0.829, 2.172], [7.297, 0.811, 5.734], [3.665, 1.094, 4.892], [3.514, 4.286, 5.543], [8.881, 2.332, 7.453], [5.721, 0.984, 8.552], [0.581, 0.751, 0.801], [2.989, 8.497, 4.566], [3.854, 5.148, 1.76], [2.876, 5.785, 7.984], [7.455, 0.011, 8.105], [7.455, 0.509, 3.098], [5.957, 2.113, 4.192], [1.869, 3.511, 0.392], [8.929, 5.242, 3.568], [8.467, 5.28, 1.885], [4.85, 6.557, 5.922], [6.349, 7.498, 2.847], [5.061, 3.716, 1.716], [3.133, 4.702, 0.241], [1.92, 8.515, 0.278], [3.275, 6.465, 0.727], [6.84, 4.374, 1.706], [2.273, 6.516, 6.176], [0.368, 2.636, 1.111], [8.28, 7.978, 1.556], [3.743, 7.218, 8.158], [6.605, 3.758, 8.366], [1.085, 1.921, 8.566], [8.078, 3.951, 0.667], [5.865, 3.43, 6.425], [8.802, 5.964, 5.246], [1.237, 4.513, 6.884], [3.33, 6.193, 4.048], [3.352, 2.369, 3.838], [7.204, 5.142, 3.174], [8.027, 4.681, 7.993], [8.914, 7.064, 3.825], [8.651, 8.428, 6.511]], "C": [[4.699, 1.447, 3.656], [7.137, 1.076, 1.629], [8.006, 0.249, 0.678], [0.961, 0.996, 5.002], [4.179, 4.61, 7.946], [1.616, 4.902, 8.495], [6.203, 6.546, 5.127], [7.671, 1.459, 7.135], [7.258, 5.694, 5.86], [6.456, 2.32, 7.752], [6.123, 6.195, 3.656], [8.111, 7.443, 7.475], [5.508, 4.958, 8.478], [5.748, 0.684, 1.195], [8.499, 6.568, 0.945], [7.858, 7.981, 3.042], [2.555, 2.431, 8.394], [1.549, 3.23, 1.95], [1.121, 0.029, 6.131], [6.062, 6.257, 7.973], [3.061, 4.968, 3.18], [2.152, 3.641, 6.002], [3.475, 1.651, 0.137], [3.737, 3.87, 4.048], [4.364, 3.768, 6.774], [2.401, 7.585, 1.404], [5.294, 8.161, 1.855], [7.351, 6.111, 7.284]], "H": [[1.548, 3.368, 5.146], [6.648, 7.522, 5.202], [1.085, 7.447, 3.705], [5.046, 2.955, 0.814], [6.254, 6.912, 8.828], [2.032, 0.423, 3.11], [5.184, 5.689, 3.482], [0.924, 0.651, 1.954], [8.766, 7.296, 5.062], [5.722, 2.569, 5.349], [1.639, 7.249, 2.091], [1.277, 7.551, 8.418], [7.441, 6.53, 0.64], [8.338, 3.754, 6.182], [7.921, 8.649, 5.508], [0.564, 1.911, 5.412], [0.242, 0.57, 4.327], [5.376, 1.17, 6.076], [0.277, 2.509, 3.561], [5.428, 8.742, 5.238]], "N": [[3.012, 8.54, 8.129], [3.493, 7.531, 3.66], [5.89, 0.294, 6.005], [6.861, 4.308, 5.638], [3.574, 5.978, 5.5], [3.484, 1.248, 6.463], [8.851, 3.755, 7.067], [7.264, 1.375, 4.296], [3.404, 1.4, 1.45], [5.027, 7.176, 7.302], [2.248, 7.98, 5.769], [1.021, 5.801, 6.124]]}}, "structure_relaxed_by_dft": {"cubic_cell_side_angstrom": 8.931, "positions_angstrom": {"B": [[3.738, 7.875, 2.244], [8.062, 2.537, 3.648], [4.077, 0.73, 7.908], [5.537, 5.178, 1.145], [2.473, 0.125, 6.791], [6.717, 3.434, 3.131], [0.276, 5.254, 0.272], [4.906, 3.18, 3.274], [2.162, 1.151, 4.077], [7.712, 4.058, 4.373], [7.576, 2.576, 1.849], [2.72, 2.506, 6.895], [1.471, 4.517, 2.877], [2.501, 2.166, 2.325], [5.64, 8.642, 7.373], [4.949, 6.729, 1.251], [0.151, 7.089, 8.545], [4.568, 0.832, 2.17], [7.291, 0.832, 5.71], [3.632, 1.141, 4.884], [3.523, 4.28, 5.536], [8.861, 2.367, 7.511], [5.73, 0.978, 8.526], [0.592, 0.718, 0.855], [2.968, 8.534, 4.469], [3.858, 5.076, 1.762], [2.881, 5.775, 8.034], [7.43, 0.022, 8.126], [7.403, 0.486, 3.094], [5.934, 2.136, 4.167], [1.954, 3.563, 0.409], [8.928, 5.236, 3.594], [8.466, 5.293, 1.899], [4.832, 6.52, 5.911], [6.353, 7.502, 2.84], [5.085, 3.69, 1.727], [3.187, 4.71, 0.252], [1.916, 8.519, 0.301], [3.372, 6.481, 0.765], [6.865, 4.299, 1.712], [2.215, 6.561, 5.983], [0.349, 2.566, 1.25], [8.231, 7.961, 1.577], [3.699, 7.197, 8.096], [6.653, 3.765, 8.417], [1.029, 1.879, 8.625], [8.11, 3.927, 0.678], [5.964, 3.431, 6.402], [8.782, 5.999, 5.254], [1.256, 4.528, 6.874], [3.349, 6.199, 4.001], [3.312, 2.368, 3.824], [7.226, 5.138, 3.15], [8.083, 4.708, 8.011], [8.909, 7.051, 3.84], [8.624, 8.503, 6.553]], "C": [[4.661, 1.441, 3.652], [7.094, 1.075, 1.641], [7.978, 0.235, 0.695], [0.91, 1.026, 4.979], [4.261, 4.598, 7.915], [1.658, 4.925, 8.522], [6.187, 6.503, 5.126], [7.693, 1.472, 7.096], [7.278, 5.697, 5.863], [6.437, 2.344, 7.702], [6.136, 6.186, 3.644], [8.086, 7.476, 7.49], [5.547, 4.959, 8.522], [5.736, 0.679, 1.186], [8.488, 6.574, 0.959], [7.858, 7.979, 3.073], [2.495, 2.413, 8.409], [1.553, 3.272, 1.914], [1.098, 0.078, 6.126], [6.058, 6.267, 7.983], [3.046, 4.978, 3.146], [2.177, 3.623, 6.043], [3.45, 1.629, 0.133], [3.725, 3.87, 4.039], [4.549, 4.052, 6.674], [2.44, 7.59, 1.408], [5.32, 8.179, 1.843], [7.355, 6.103, 7.298]], "H": [[1.603, 3.392, 5.147], [6.596, 7.497, 5.231], [1.096, 7.391, 3.653], [5.046, 2.92, 0.831], [6.248, 6.94, 8.822], [2.09, 0.155, 3.326], [5.203, 5.668, 3.451], [0.919, 0.655, 2.016], [8.79, 7.316, 5.064], [5.656, 2.59, 5.34], [1.694, 7.225, 2.106], [1.276, 7.508, 8.436], [7.441, 6.525, 0.648], [8.365, 3.788, 6.204], [7.885, 8.629, 5.508], [0.51, 1.952, 5.355], [0.185, 0.559, 4.335], [5.377, 1.181, 6.079], [0.291, 2.518, 3.593], [5.423, 8.765, 5.214]], "N": [[2.989, 8.532, 8.099], [3.594, 7.535, 3.655], [5.877, 0.296, 6.0], [6.975, 4.279, 5.619], [3.522, 5.968, 5.474], [3.476, 1.28, 6.472], [8.891, 3.788, 7.08], [7.23, 1.368, 4.275], [3.377, 1.398, 1.435], [5.013, 7.182, 7.286], [2.222, 8.018, 5.693], [1.016, 5.829, 6.125]]}}, "run_times": ["melt and quenches on learned NEPs in LAMMPS, and an anneal on PET-MAD-S 1.6, 6 runs (111 to 116 atoms): 4,031 to 7,888 s each on 4 vCPUs (AMD EPYC, Intel Xeon).", "r²SCAN+rVV10 relaxation in VASP, 6 runs (111 to 116 atoms): 332 to 1,106 s each on 16 vCPUs (AMD EPYC, Intel Xeon).", "r²SCAN response to a field in VASP, 4 runs (111 to 116 atoms): 295 to 857 s each on 16 vCPUs (AMD EPYC, Intel Xeon).", "r²SCAN+rVV10 force constants in VASP, 4 runs (111 to 116 atoms): 283 to 882 s each on 16 vCPUs (AMD EPYC, Intel Xeon).", "r²SCAN+rVV10 elastic constants in VASP, 6 runs (111 to 116 atoms): 380 to 1,165 s each on 16 vCPUs (AMD EPYC, Intel Xeon).", "HSE06 levels in VASP, 4 runs (111 to 116 atoms): 51 to 93 s each on 16 vCPUs (AMD EPYC, Intel Xeon).", "r²SCAN optical spectrum in VASP, 4 runs (111 to 116 atoms): 205 to 366 s each on 16 vCPUs (AMD EPYC, Intel Xeon)."]}